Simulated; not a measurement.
{"material": "amorphous SiO₂/largely crystalline HfO₂ with an oxide layer of 75% Al and 25% Eu", "family": "dipole layers between amorphous silica and largely crystalline hafnia", "design": {"dopant": "Eu", "codopant": "Al", "share": 75}, "added_cations_1e14_per_cm2": {"Al": 5.44, "Eu": 1.81}, "method": "Learned potentials made this structure. NEP89 quenched the two films, and PET-MAD relaxed them, and then, with every mass set to 25 u, melted the middle of the stack at 5000 K, held it at 3200 K for 4.5 ps, cooled it to 1400 K in 9 ps and then to 100 K, and relaxed it. r²SCAN in VASP at 420 eV (PAW, Γ point, dipole correction) then relaxed it for up to 12 steps, towards 0.12 eV/Å. Atoms tagged 0 stayed where the potentials put them, and those tagged 2 moved as one body. A threshold shift is the vacuum step of a blank, which is the same stack with a layer of HfO₂, less this stack's. The learned potential is poor for open 4f shells, so it melted Y in place of Eu, and only the DFT relaxation tells the two apart. There Eu is trivalent, with its 4f electrons held in the core, so their levels are left out of the gap. Our DFT code has no PAW file of Eu, Gd or Yb with 4f in the core, so VASP calculated these cells. The undoped ones are our DFT code's.", "check_against_measurements": "This method missed its check: for six elements, differences between mean shifts were 0.32 V off, where 0.25 was allowed and predicting no change gives 0.44. That supports a large change's direction, and not its size. The other quantities are unchecked. Measured with Al alone, in other stacks: +40 mV for each 10¹⁴/cm² (Suarez-Segovia et al., IEEE Electron Device Letters), and +0.12 V for 0.56 nm of its oxide (Zheng et al., IEEE Transactions on Electron Devices, 2022). No measured shift was compared for Eu.", "limits": "There is no silicon channel, gate metal or fixed charge, and the layer was put at the interface by hand. The potentials have no explicit long-range electrostatics. PET-MAD's energies favour large dipoles more than r²SCAN's do, so it probably exaggerates differences between layers. The slab's free faces can set its gap. The melt's height is fixed by an assumed volume for each oxide, which the added thickness mostly repeats.", "note": "This is one small glass. Its step scatters from glass to glass by 0.6 to 1.2 V, depending on the layer, so only the mean of many is a prediction. A state's shares are of its weight inside VASP's PAW spheres, and another division would give other shares.", "zero_of_the_shifts": "The blank only adds HfO₂ to HfO₂, which should shift nothing, yet its vacuum step lies 0.26 ± 0.05 V from that of the stack with no layer, for an unknown cause. So the zero of these shifts is unsure by about that much, and those from the blank were mostly more negative than the measured ones.", "threshold_shift_of_all_cells_V": {"mean": 0.061, "standard_error": 0.088, "cells": 125, "mean_from_the_stack_with_no_layer": 0.329}, "left_out_of_the_mean_because": "the gap was under 0.2 eV", "r2SCAN": {"vacuum_step_hafnia_less_silica_eV": -3.678, "slab_gap_eV": -0.06, "highest_filled_state_shares": {"Si": 0.01, "O": 0.99, "Hf": 0.0, "Eu": 0.0, "Al": 0.0}, "lowest_empty_state_shares": {"Si": 0.0, "O": 0.15, "Hf": 0.85, "Eu": 0.0, "Al": 0.0}, "threshold_shift_V": 2.305, "largest_force_left_eV_per_angstrom": 0.222, "dopants": {"Al": {"effective_coordination_number": 3.88, "oxygen_bond_angstrom": 1.78, "share_of_its_oxygens_on_Si": 0.58, "share_of_its_oxygens_on_Hf": 0.26}, "Eu": {"effective_coordination_number": 4.72, "oxygen_bond_angstrom": 2.296, "share_of_its_oxygens_on_Si": 0.73, "share_of_its_oxygens_on_Hf": 0.09}}, "Si_O_Si_bridges": 39, "oxygens_on_one_Si": 18, "O_O_bonds": 0}, "structure_from_the_learned_potentials": {"cell_angstrom": [10.5, 10.5, 29.0], "elements": "Si Si Si O Si O Si O O O O Si Si Si Si O O Si O Si Si O O Si O Si O O Si O O Si O Si O Si Si O Si Si Si O O O O O O O O Si O O O O Si O O O O O O O O O O O O O O O O O O Hf Hf O O O O O O O O O Hf O O O O O O O O Hf O O O Hf O Hf O O Hf O Hf Hf Hf O O O Hf O O Hf Hf O O Hf O O Hf Hf O O O Hf Hf O O Hf Hf O Hf O O O O Hf Hf O O Hf O O O O O O Eu O Al O O O Al O Al Eu Al O Al Al O O", "tags": "10111100011101110101110110100110100001000111000001010100100100000101011121111211211122212221211122121122112222222211222211212111121121211212122111111111111111111111", "positions_angstrom": [[3.53, 7.186, 11.233], [4.583, 10.281, 6.374], [5.988, 5.86, 11.298], [0.344, 2.621, 10.928], [8.391, 0.744, 13.462], [8.446, 3.669, 10.352], [7.96, 3.932, 8.759], [3.571, 0.845, 5.616], [2.392, 4.998, 7.878], [1.657, 2.899, 13.212], [6.104, 6.822, 9.983], [8.655, 6.877, 16.43], [2.43, 1.911, 6.133], [1.375, 3.206, 14.802], [4.438, 3.188, 10.667], [3.097, 0.827, 10.189], [4.439, 0.126, 7.976], [1.408, 3.522, 11.736], [9.932, 1.533, 7.632], [0.754, 6.48, 11.367], [9.245, 2.347, 10.948], [4.792, 6.654, 12.184], [4.771, 2.489, 9.154], [1.985, 8.467, 15.178], [5.286, 4.551, 10.696], [3.667, 1.329, 8.778], [3.371, 6.551, 9.784], [2.744, 3.464, 5.704], [8.448, 7.494, 6.93], [9.7, 6.592, 17.742], [1.036, 8.095, 16.392], [3.612, 7.319, 6.661], [2.194, 6.783, 12.049], [7.721, 10.218, 6.192], [0.664, 5.128, 6.012], [2.115, 6.365, 8.709], [6.062, 6.389, 8.399], [8.774, 2.106, 12.502], [2.249, 4.91, 6.253], [8.604, 1.15, 8.486], [9.87, 1.815, 6.028], [2.82, 3.651, 10.947], [9.31, 9.972, 12.963], [10.249, 7.633, 11.924], [9.361, 3.34, 5.691], [0.924, 1.578, 5.563], [7.606, 2.42, 8.301], [9.434, 7.773, 8.208], [8.337, 8.736, 5.89], [0.165, 9.117, 12.615], [4.711, 6.505, 7.539], [4.986, 2.406, 11.955], [7.852, 10.403, 7.805], [9.005, 6.241, 15.051], [9.651, 4.77, 6.434], [9.295, 4.494, 8.007], [1.206, 9.966, 11.751], [6.132, 10.405, 5.847], [3.072, 6.178, 5.604], [7.26, 6.384, 17.19], [4.128, 8.732, 6.074], [7.008, 7.414, 7.624], [8.808, 6.131, 6.1], [6.715, 4.896, 8.389], [2.352, 7.602, 7.67], [3.016, 9.74, 15.318], [8.712, 0.802, 5.449], [0.981, 8.689, 13.955], [2.51, 1.845, 7.76], [8.942, 1.026, 10.064], [7.232, 5.649, 12.261], [0.855, 6.354, 9.75], [8.614, 1.654, 23.478], [3.354, 6.909, 19.352], [8.057, 10.204, 19.421], [2.011, 5.22, 19.953], [3.958, 0.668, 17.48], [8.584, 3.404, 21.523], [0.436, 4.95, 11.983], [4.54, 5.196, 19.811], [0.929, 8.64, 23.551], [4.074, 8.768, 19.807], [3.108, 7.251, 14.935], [7.238, 1.702, 19.52], [4.738, 5.142, 22.008], [8.617, 8.646, 23.487], [8.581, 10.393, 21.531], [8.504, 8.472, 16.724], [5.858, 3.395, 21.711], [3.368, 1.646, 23.49], [8.586, 6.904, 21.522], [4.542, 1.53, 19.893], [0.614, 6.898, 21.722], [2.949, 3.476, 19.486], [2.149, 4.552, 15.166], [1.288, 3.52, 18.137], [3.369, 8.637, 23.478], [7.328, 6.895, 23.104], [9.278, 2.807, 17.496], [9.994, 5.15, 22.009], [9.494, 0.046, 18.09], [9.757, 5.076, 19.793], [7.322, 3.4, 23.104], [3.334, 6.875, 21.53], [8.33, 6.729, 19.465], [3.17, 0.037, 19.361], [9.994, 8.645, 22.021], [3.328, 10.399, 21.533], [3.329, 3.386, 21.524], [3.367, 5.133, 23.484], [9.994, 1.647, 22.016], [0.927, 1.648, 23.546], [0.924, 5.148, 23.542], [7.325, 10.397, 23.112], [6.355, 8.413, 17.224], [6.592, 3.197, 17.189], [0.606, 3.397, 21.725], [2.078, 10.393, 23.121], [6.178, 8.643, 23.535], [0.607, 10.395, 21.738], [8.449, 3.312, 19.348], [5.581, 5.079, 17.98], [6.173, 5.146, 23.533], [1.443, 7.528, 18.984], [8.614, 5.154, 23.475], [0.896, 5.49, 18.362], [5.635, 1.687, 18.186], [3.944, 0.14, 13.024], [6.541, 10.346, 17.93], [2.077, 6.889, 23.115], [0.113, 8.771, 17.985], [2.762, 5.815, 17.513], [4.737, 1.647, 22.014], [9.579, 8.559, 19.816], [6.175, 1.652, 23.537], [1.978, 1.683, 19.688], [7.13, 8.332, 19.332], [4.745, 8.641, 22.011], [0.455, 1.608, 18.276], [5.853, 10.396, 21.727], [1.494, 10.245, 18.212], [2.078, 3.393, 23.112], [5.86, 6.892, 21.713], [7.196, 4.978, 19.328], [3.76, 8.757, 11.4], [6.79, 0.496, 13.283], [10.255, 3.477, 14.946], [4.865, 1.953, 15.0], [8.776, 4.826, 13.434], [4.34, 3.377, 18.066], [2.906, 10.303, 11.546], [8.747, 1.129, 14.992], [4.948, 7.062, 17.948], [1.894, 1.919, 15.714], [5.88, 3.428, 15.512], [9.849, 1.869, 19.907], [5.231, 1.313, 13.237], [4.612, 8.616, 13.738], [8.843, 2.702, 15.724], [7.508, 3.595, 14.827], [3.282, 5.661, 15.807], [3.374, 0.935, 15.779], [4.948, 4.921, 15.884], [5.851, 8.627, 15.404]]}, "structure_after_r2SCAN": {"cell_angstrom": [10.5, 10.5, 29.0], "elements": "Si Si Si O Si O Si O O O O Si Si Si Si O O Si O Si Si O O Si O Si O O Si O O Si O Si O Si Si O Si Si Si O O O O O O O O Si O O O O Si O O O O O O O O O O O O O O O O O O Hf Hf O O O O O O O O O Hf O O O O O O O O Hf O O O Hf O Hf O O Hf O Hf Hf Hf O O O Hf O O Hf Hf O O Hf O O Hf Hf O O O Hf Hf O O Hf Hf O Hf O O O O Hf Hf O O Hf O O O O O O Eu O Al O O O Al O Al Eu Al O Al Al O O", "tags": "10111100011101110101110110100110100001000111000001010100100100000101011121111211211122212221211122121122112222222211222211212111121121211212122111111111111111111111", "positions_angstrom": [[3.432, 7.222, 11.191], [4.583, 10.281, 6.374], [5.888, 5.917, 11.259], [0.296, 2.589, 10.871], [8.263, 0.644, 13.345], [8.42, 3.665, 10.388], [7.96, 3.932, 8.759], [3.571, 0.845, 5.616], [2.392, 4.998, 7.878], [1.651, 2.82, 13.072], [6.046, 6.869, 9.969], [8.567, 6.796, 16.214], [2.43, 1.911, 6.133], [1.293, 3.1, 14.642], [4.406, 3.219, 10.617], [3.068, 0.875, 10.192], [4.439, 0.126, 7.976], [1.386, 3.5, 11.623], [9.932, 1.533, 7.632], [0.689, 6.456, 11.301], [9.207, 2.303, 10.918], [4.678, 6.68, 12.147], [4.771, 2.489, 9.154], [1.911, 8.356, 15.002], [5.241, 4.583, 10.673], [3.667, 1.329, 8.778], [3.353, 6.528, 9.782], [2.744, 3.464, 5.704], [8.448, 7.494, 6.93], [9.601, 6.47, 17.516], [0.955, 7.928, 16.201], [3.612, 7.319, 6.661], [2.095, 6.842, 12.01], [7.721, 10.218, 6.192], [0.664, 5.128, 6.012], [2.115, 6.365, 8.709], [6.062, 6.389, 8.399], [8.702, 2.033, 12.459], [2.249, 4.91, 6.253], [8.604, 1.15, 8.486], [9.87, 1.815, 6.028], [2.79, 3.67, 10.851], [9.176, 9.885, 12.842], [10.138, 7.565, 11.854], [9.361, 3.34, 5.691], [0.924, 1.578, 5.563], [7.606, 2.42, 8.301], [9.434, 7.773, 8.208], [8.337, 8.736, 5.89], [0.045, 9.065, 12.484], [4.711, 6.505, 7.539], [4.946, 2.465, 11.931], [7.852, 10.403, 7.805], [8.948, 6.154, 14.851], [9.651, 4.77, 6.434], [9.295, 4.494, 8.007], [1.08, 9.931, 11.629], [6.132, 10.405, 5.847], [3.072, 6.178, 5.604], [7.175, 6.311, 17.002], [4.128, 8.732, 6.074], [7.008, 7.414, 7.624], [8.808, 6.131, 6.1], [6.715, 4.896, 8.389], [2.352, 7.602, 7.67], [2.954, 9.613, 15.186], [8.712, 0.802, 5.449], [0.881, 8.688, 13.831], [2.51, 1.845, 7.76], [8.899, 0.986, 10.064], [7.106, 5.754, 12.254], [0.836, 6.321, 9.712], [8.445, 1.554, 23.178], [3.208, 6.811, 19.09], [7.951, 10.128, 19.141], [1.874, 5.123, 19.697], [3.866, 0.551, 17.24], [8.414, 3.304, 21.223], [0.436, 4.913, 11.916], [4.379, 5.085, 19.551], [0.76, 8.54, 23.251], [3.939, 8.673, 19.528], [3.043, 7.158, 14.761], [7.113, 1.602, 19.254], [4.569, 5.042, 21.707], [8.448, 8.546, 23.187], [8.412, 10.293, 21.231], [8.458, 8.385, 16.58], [5.689, 3.295, 21.411], [3.199, 1.546, 23.189], [8.417, 6.804, 21.222], [4.423, 1.41, 19.616], [0.444, 6.798, 21.422], [2.803, 3.388, 19.196], [2.031, 4.46, 15.029], [1.16, 3.443, 17.875], [3.2, 8.537, 23.178], [7.158, 6.795, 22.804], [9.167, 2.715, 17.266], [9.824, 5.05, 21.709], [9.397, -0.028, 17.842], [9.622, 4.975, 19.53], [7.153, 3.3, 22.804], [3.165, 6.776, 21.229], [8.206, 6.61, 19.179], [3.044, -0.063, 19.072], [9.825, 8.545, 21.72], [3.159, 10.299, 21.233], [3.16, 3.286, 21.224], [3.198, 5.033, 23.184], [9.825, 1.548, 21.716], [0.758, 1.548, 23.246], [0.755, 5.048, 23.241], [7.156, 10.297, 22.812], [6.265, 8.303, 17.07], [6.5, 3.148, 17.022], [0.437, 3.298, 21.425], [1.909, 10.293, 22.821], [6.009, 8.543, 23.235], [0.438, 10.295, 21.438], [8.299, 3.211, 19.068], [5.448, 4.98, 17.765], [6.004, 5.046, 23.233], [1.326, 7.424, 18.73], [8.445, 5.054, 23.174], [0.78, 5.39, 18.108], [5.518, 1.581, 17.93], [3.789, 0.184, 12.985], [6.433, 10.249, 17.699], [1.908, 6.789, 22.814], [-0.012, 8.678, 17.73], [2.69, 5.698, 17.308], [4.568, 1.547, 21.713], [9.472, 8.467, 19.545], [6.006, 1.552, 23.236], [1.867, 1.592, 19.385], [7.038, 8.248, 19.117], [4.576, 8.541, 21.711], [0.341, 1.515, 18.01], [5.684, 10.296, 21.427], [1.374, 10.147, 17.948], [1.909, 3.294, 22.812], [5.69, 6.792, 21.413], [7.06, 4.893, 19.103], [3.659, 8.796, 11.31], [6.656, 0.393, 13.148], [10.178, 3.331, 14.763], [4.799, 1.88, 14.891], [8.718, 4.744, 13.17], [4.226, 3.267, 17.817], [2.771, 10.314, 11.486], [8.583, 1.004, 14.888], [4.847, 6.957, 17.732], [1.795, 1.805, 15.552], [5.807, 3.37, 15.329], [9.717, 1.787, 19.631], [5.142, 1.293, 13.121], [4.625, 8.61, 13.597], [8.741, 2.612, 15.51], [7.418, 3.507, 14.64], [3.198, 5.57, 15.594], [3.282, 0.835, 15.54], [4.861, 4.846, 15.685], [5.924, 8.504, 15.239]]}, "run_times": ["melt and quench of 2 cells with the learned potential PET-MAD, 64 runs (164 atoms): 3,118 to 6,490 s each on 4 vCPUs (AMD EPYC).", "r²SCAN relaxation in VASP, 128 runs (164 atoms): 824 to 10,440 s each on 16 vCPUs (AMD EPYC, Intel Xeon).", "HSE06 single point in VASP, 4 runs (164 atoms): 1,146 to 2,116 s each on 16 vCPUs (AMD EPYC)."]}